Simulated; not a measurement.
{"formula": "CaCuMg14O16", "space_group": "Pmmm", "property": "altermagnetism and spin splitting", "method": {"name": "r²SCAN+U (U = 3 eV on Cu)", "program": "dft", "known_error": "Its classing of a given order agreed with a second analysis for all 137 antiferromagnets in our tests, so it is as sure as the calculated order and structure."}, "notes": ["The remaining notes are on the crystal's structure and ground state.", "In our tests on ten oxides and oxychlorides of divalent Cu, the gap in r²SCAN with a U missed measured ones by 0.4 eV on average, and was from 1.0 too narrow to 0.4 too wide.", "r²SCAN+U can choose the wrong magnetic order, or give one to a crystal that really has none."], "structure": {"cell": {"a": 4.273, "b": 8.414, "c": 8.571}, "sites": [["Ca", "1a", 0, 0, 0], ["Cu", "1e", 0, 0.5, 0], ["Mg", "1c", 0, 0, 0.5], ["Mg", "1g", 0, 0.5, 0.5], ["Mg", "2o", 0.5, 0.2578, 0], ["Mg", "2p", 0.5, 0.2511, 0.5], ["Mg", "2s", 0.5, 0, 0.2562], ["Mg", "2t", 0.5, 0.5, 0.2512], ["Mg", "4u", 0, 0.2551, 0.2551], ["O", "1b", 0.5, 0, 0], ["O", "1d", 0.5, 0, 0.5], ["O", "1f", 0.5, 0.5, 0], ["O", "1h", 0.5, 0.5, 0.5], ["O", "2m", 0, 0.2679, 0], ["O", "2n", 0, 0.2503, 0.5], ["O", "2q", 0, 0, 0.2626], ["O", "2r", 0, 0.5, 0.2623], ["O", "4v", 0.5, 0.2501, 0.2491]], "relaxed_in": "r²SCAN+U (U = 3 eV on Cu)", "starting_structure": "a calculated one from the Materials Project"}, "values": {"is_altermagnet": false, "largest_spin_moment_within_a_sphere_μB": 0.68}, "ground_state": {"method": "r²SCAN+U", "program": "dft", "energy_above_hull_meV_per_atom": 44, "magnetic_order": "antiferromagnetic"}, "notes_on_the_results": {"notes": ["In the calculated order, spins are opposed in all of the Cu–Cu pairs at 4.27 Å. The real crystal's pattern can be another.", "It isn't an altermagnet, since a translation takes one spin's atoms to the other's, which makes the two spins' bands the same at every k-point. None of the orders that were searched is one."]}}